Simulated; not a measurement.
{"formula": "Cs2Ag2PbBr6", "space_group": "C2/m", "property": "Bader charges", "method": {"name": "r²SCAN+rVV10, with Bader's analysis of the density", "program": "our DFT code", "known_error": "In our tests on over 100 crystals, our DFT code's and VASP's mean charges of an element differed by 0.01 e in the median, and by about 0.3 e at most, in perchlorates, where our DFT code's match a calculation with all the electrons."}, "notes": ["A Bader charge is not an oxidation state: in a salt it's usually smaller, and in an alloy it also counts how the atoms share the space.", "Our own script averages the atoms' charges, and gives any maximum of the density on a bond between two like atoms of a non-metal or metalloid to those atoms.", "The values leave out spin–orbit coupling.", "The remaining notes are on the crystal's structure and ground state.", "r²SCAN+rVV10 puts Cu's and Ag's filled d levels too high, so such a compound's gap is typically 1 to 2 eV too narrow, and can close.", "With spin–orbit coupling a gap in r²SCAN+rVV10 is usually too narrow, so it needn't be nearer the real one than the gap without."], "values": {"mean_charges_e": {"Cs": 0.86, "Ag": 0.46, "Pb": 1.19, "Br": -0.64}, "mean_basin_volumes_Å3": {"Cs": 41.6, "Ag": 23.8, "Pb": 25.0, "Br": 40.4}}, "structure": {"cell": {"a": 14.939, "b": 7.874, "c": 7.833, "beta": 119.41}, "sites": [["Cs", "4i", 0.2438, 0, 0.7058], ["Ag", "4i", 0.4239, 0, 0.3032], ["Pb", "2a", 0, 0, 0], ["Br", "4i", 0.2282, 0, 0.1553], ["Br", "8j", 0.0499, 0.2567, 0.3145]], "relaxed_in": "r²SCAN+rVV10", "starting_structure": "a calculated one from the Alexandria database"}, "ground_state": {"method": "r²SCAN+rVV10", "program": "our DFT code", "energy_above_hull_meV_per_atom": 56, "magnetic_order": "none"}, "run_times": {"this_property": ["Our DFT code, r²SCAN+rVV10 single point with Bader charges (11 atoms, 120 k-points): 15 s on 16 vCPUs (Intel Xeon)."]}}